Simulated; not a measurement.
{"material": "CuZn(110) on C(0001) (graphite structure)", "family": "metal films on covalent crystals", "design": {"metal": "CuZn(110)", "substrate": "graphite(0001)"}, "interface": "CuZn(110) on C(0001) (graphite structure)", "metal_structure": "caesium chloride", "model": "A clean film on a clean face, at 0 K. It is strained to a common cell with at least six of its atoms to a layer, and never to a smaller one or a multiple of that, even where the two lattices match, so it usually meets the face at many different sites. The work of adhesion is the work to part them, or twice the metal's surface energy if that is less. The contact angle follows from it by the Young–Dupré equation.", "method": "r²SCAN+rVV10 with PAW, in the DFT code. The learned potential PET-MAD searched for the face's reconstruction and the film's placing, and DFT relaxed the lowest that it found, with the ceramic's lower half held and the film's outer layers rigid. There is no dipole correction. The ceramic's surface energy is for a slab 50 Å thick, with four times the layers of the one under the film and all its atoms free, by r²SCAN+rVV10, with its own PAW datasets and a smooth cutoff centred on 450 eV, with a dipole correction and 0.05 eV of smearing. A slab half as thick gives the same within 1%. Each material's crystal, the ceramic's surface energy and the metal's were calculated once beforehand, and aren't among this design's timed runs. The crystals are from the DFT code, and a surface energy whose method isn't given above is from the DFT code.", "check_against_measurements": {"summary": "This method failed its check. The work of adhesion was compared with published wetting, mostly read at second hand. Nearly all is of liquid drops, whose works were divided by 0.78, the median ratio of the liquids' measured tensions to the calculated surface energies. On 27 pairs, changes were 0.65 J/m² off, where 0.45 was allowed and predicting none gives 0.61, and the values were 0.7 J/m² too high on average, perhaps because the measured faces were oxidised. Changes of metal on one crystal were 0.44 off, against 0.70, and changes of crystal 0.92, against 0.36. The angle was not scored, and the height and the barrier are unchecked. Only six of the listed crystals were compared, and no film of Sb, Bi or a compound.", "properties": {}}, "warnings": ["The film is perfectly ordered, and none of its elements is let gather at a face. Its contact angle is only formal."], "caution": "Some of these results are doubtful; see the notes after them.", "work_of_adhesion_J_per_m2": 0.41, "work_to_part_J_per_m2": 0.41, "work_to_part_before_sides_relax_J_per_m2": 0.41, "work_to_part_by_PET_MAD_J_per_m2": -0.04, "given_back_as_sides_relax_J_per_m2": {"film": 0.0, "ceramic": 0.0}, "contact_angle_degrees": 138, "metal_surface_energy_J_per_m2": 1.61, "ceramic_surface_energy_mean_of_both_faces_J_per_m2": 0.22, "first_layer_above_highest_ceramic_atom_angstrom": 3.47, "first_layer_to_nearest_ceramic_atom": {"Cu–C": {"least_angstrom": 3.53, "mean_angstrom": 3.6, "film_atoms": 5, "film_atoms_near_the_least": 5, "near_means_within_angstrom": 0.35}, "Zn–C": {"least_angstrom": 3.41, "mean_angstrom": 3.48, "film_atoms": 5, "film_atoms_near_the_least": 5, "near_means_within_angstrom": 0.35}}, "in_the_top_angstrom_of_a_cell_of_the_bare_face": "2 C", "area_angstrom2": 62.6, "film_principal_strains": [0.0346, 0.0137], "angle_as_laid_between_film_shortest_in_plane_bond_and_face_shortest_repeat_degrees": 19.1, "k_mesh": [4, 3, 1], "crystals": ["CuZn is indexed in Pm-3m, with a = 2.906 Å, as DFT relaxed it. It started from the Crystallography Open Database's entry 9008814, which PET-MAD relaxed first."], "structure_relaxed_by_PET_MAD": {"cell_angstrom": [[-7.365, 0.0, 0.0], [2.455, -8.505, 0.0], [0.0, 0.0, 31.306]], "elements": ["C", "C", "C", "C", "C", "C", "C", "C", "C", "C", "C", "C", "C", "C", "C", "C", "C", "C", "C", "C", "C", "C", "C", "C", "C", "C", "C", "C", "C", "C", "C", "C", "C", "C", "C", "C", "C", "C", "C", "C", "C", "C", "C", "C", "C", "C", "C", "C", "C", "C", "C", "C", "C", "C", "C", "C", "C", "C", "C", "C", "C", "C", "C", "C", "C", "C", "C", "C", "C", "C", "C", "C", "C", "C", "C", "C", "C", "C", "C", "C", "C", "C", "C", "C", "C", "C", "C", "C", "C", "C", "C", "C", "C", "C", "C", "C", "Zn", "Zn", "Zn", "Zn", "Zn", "Cu", "Cu", "Cu", "Cu", "Cu", "Zn", "Zn", "Zn", "Zn", "Zn", "Cu", "Cu", "Cu", "Cu", "Cu", "Zn", "Zn", "Zn", "Zn", "Zn", "Cu", "Cu", "Cu", "Cu", "Cu", "Zn", "Zn", "Zn", "Zn", "Zn", "Cu", "Cu", "Cu", "Cu", "Cu"], "positions_angstrom": [[-3.719, -6.396, 5.5], [-4.947, -4.269, 5.5], [-6.174, -2.143, 5.5], [-1.264, -6.396, 5.5], [-2.492, -4.269, 5.5], [-3.719, -2.143, 5.5], [-4.947, -0.017, 5.5], [1.191, -6.396, 5.5], [-0.037, -4.269, 5.5], [-1.264, -2.143, 5.5], [-2.492, -0.017, 5.5], [-0.037, -0.017, 5.5], [-2.492, -5.687, 5.5], [-3.719, -3.561, 5.5], [-4.947, -1.434, 5.5], [-0.037, -5.687, 5.5], [-1.264, -3.561, 5.5], [-2.492, -1.434, 5.5], [-1.264, -7.813, 5.5], [-4.947, -5.687, 5.5], [-6.174, -3.561, 5.5], [-0.037, -1.434, 5.5], [1.191, -7.813, 5.5], [-3.719, -7.813, 5.5], [-3.683, -6.378, 9.065], [-4.91, -4.252, 9.065], [-6.138, -2.126, 9.065], [-1.228, -6.378, 9.065], [-2.455, -4.252, 9.065], [-3.683, -2.126, 9.065], [-4.91, 0.0, 9.065], [1.228, -6.378, 9.065], [-0.0, -4.252, 9.065], [-1.228, -2.126, 9.065], [-2.455, 0.0, 9.065], [0.0, 0.0, 9.065], [-3.683, -4.961, 9.065], [-4.91, -2.835, 9.065], [-6.138, -0.709, 9.065], [-1.228, -4.961, 9.065], [-2.455, -2.835, 9.065], [-3.683, -0.709, 9.065], [-2.455, -7.087, 9.065], [1.228, -4.961, 9.065], [0.0, -2.835, 9.065], [-1.228, -0.709, 9.065], [0.0, -7.087, 9.065], [-4.91, -7.087, 9.065], [-3.735, -6.389, 12.847], [-4.962, -4.262, 12.846], [-6.19, -2.136, 12.847], [-1.28, -6.389, 12.848], [-2.507, -4.262, 12.848], [-3.735, -2.136, 12.847], [-4.962, -0.01, 12.848], [1.175, -6.389, 12.848], [-0.052, -4.262, 12.848], [-1.28, -2.136, 12.848], [-2.507, -0.01, 12.849], [-0.052, -0.01, 12.848], [-2.507, -5.68, 12.847], [-3.735, -3.554, 12.846], [-4.962, -1.428, 12.846], [-0.052, -5.68, 12.848], [-1.28, -3.554, 12.848], [-2.507, -1.428, 12.848], [-1.28, -7.806, 12.848], [-4.962, -5.68, 12.847], [-6.19, -3.554, 12.847], [-0.052, -1.428, 12.848], [1.175, -7.806, 12.849], [-3.735, -7.806, 12.848], [-3.742, -6.378, 16.47], [-4.969, -4.252, 16.474], [-6.196, -2.125, 16.471], [-1.286, -6.378, 16.465], [-2.514, -4.252, 16.468], [-3.742, -2.125, 16.471], [-2.514, -8.504, 16.468], [1.169, -6.378, 16.465], [-0.059, -4.253, 16.468], [-1.288, -2.125, 16.465], [-0.059, -8.505, 16.463], [-4.97, -8.505, 16.468], [-3.742, -4.962, 16.47], [-4.969, -2.834, 16.474], [-6.196, -0.709, 16.469], [-1.286, -4.961, 16.465], [-2.514, -2.834, 16.468], [-3.742, -0.708, 16.466], [-2.514, -7.086, 16.468], [1.169, -4.961, 16.469], [-0.059, -2.834, 16.468], [-1.287, -0.709, 16.466], [-0.059, -7.086, 16.462], [-4.969, -7.087, 16.468], [-0.093, -2.703, 19.658], [-2.556, -4.412, 19.654], [-0.098, -7.811, 19.654], [-5.009, -6.105, 19.66], [-5.004, -1.011, 19.658], [-0.095, -0.151, 19.762], [-2.55, -1.863, 19.777], [-0.101, -5.257, 19.778], [-5.006, -3.558, 19.768], [-2.55, -6.963, 19.764], [-1.325, -0.999, 21.746], [-3.786, -2.704, 21.75], [-1.333, -6.106, 21.748], [1.127, -4.403, 21.748], [-3.784, -7.806, 21.746], [-6.236, -1.856, 21.728], [-1.329, -3.554, 21.724], [1.126, -6.956, 21.726], [-3.784, -5.256, 21.728], [-3.782, -0.154, 21.727], [-0.121, -2.678, 23.75], [-2.576, -4.379, 23.75], [-0.121, -7.78, 23.75], [-5.031, -6.08, 23.75], [-5.031, -0.977, 23.75], [-0.121, -0.126, 23.75], [-2.576, -1.827, 23.75], [-0.121, -5.229, 23.75], [-5.031, -3.528, 23.75], [-2.576, -6.93, 23.75], [-1.348, -0.977, 25.806], [-3.804, -2.678, 25.806], [-1.348, -6.08, 25.806], [1.107, -4.379, 25.806], [-3.804, -7.78, 25.806], [-6.259, -1.827, 25.806], [-1.348, -3.528, 25.806], [1.107, -6.93, 25.806], [-3.804, -5.229, 25.806], [-3.804, -0.126, 25.806]]}, "structure_relaxed_by_DFT": {"cell_angstrom": [[-7.365, 0.0, 0.0], [2.455, -8.505, 0.0], [0.0, 0.0, 31.306]], "elements": ["C", "C", "C", "C", "C", "C", "C", "C", "C", "C", "C", "C", "C", "C", "C", "C", "C", "C", "C", "C", "C", "C", "C", "C", "C", "C", "C", "C", "C", "C", "C", "C", "C", "C", "C", "C", "C", "C", "C", "C", "C", "C", "C", "C", "C", "C", "C", "C", "C", "C", "C", "C", "C", "C", "C", "C", "C", "C", "C", "C", "C", "C", "C", "C", "C", "C", "C", "C", "C", "C", "C", "C", "C", "C", "C", "C", "C", "C", "C", "C", "C", "C", "C", "C", "C", "C", "C", "C", "C", "C", "C", "C", "C", "C", "C", "C", "Zn", "Zn", "Zn", "Zn", "Zn", "Cu", "Cu", "Cu", "Cu", "Cu", "Zn", "Zn", "Zn", "Zn", "Zn", "Cu", "Cu", "Cu", "Cu", "Cu", "Zn", "Zn", "Zn", "Zn", "Zn", "Cu", "Cu", "Cu", "Cu", "Cu", "Zn", "Zn", "Zn", "Zn", "Zn", "Cu", "Cu", "Cu", "Cu", "Cu"], "positions_angstrom": [[-3.719, -6.396, 5.5], [-4.947, -4.269, 5.5], [-6.174, -2.143, 5.5], [-1.264, -6.396, 5.5], [-2.492, -4.269, 5.5], [-3.719, -2.143, 5.5], [-4.947, -0.017, 5.5], [1.191, -6.396, 5.5], [-0.037, -4.269, 5.5], [-1.264, -2.143, 5.5], [-2.492, -0.017, 5.5], [-0.037, -0.017, 5.5], [-2.492, -5.687, 5.5], [-3.719, -3.561, 5.5], [-4.947, -1.434, 5.5], [-0.037, -5.687, 5.5], [-1.264, -3.561, 5.5], [-2.492, -1.434, 5.5], [-1.264, -7.813, 5.5], [-4.947, -5.687, 5.5], [-6.174, -3.561, 5.5], [-0.037, -1.434, 5.5], [1.191, -7.813, 5.5], [-3.719, -7.813, 5.5], [-3.683, -6.378, 9.065], [-4.91, -4.252, 9.065], [-6.138, -2.126, 9.065], [-1.228, -6.378, 9.065], [-2.455, -4.252, 9.065], [-3.683, -2.126, 9.065], [-4.91, 0.0, 9.065], [1.228, -6.378, 9.065], [0.0, -4.252, 9.065], [-1.228, -2.126, 9.065], [-2.455, 0.0, 9.065], [0.0, 0.0, 9.065], [-3.683, -4.961, 9.065], [-4.91, -2.835, 9.065], [-6.138, -0.709, 9.065], [-1.228, -4.961, 9.065], [-2.455, -2.835, 9.065], [-3.683, -0.709, 9.065], [-2.455, -7.087, 9.065], [1.228, -4.961, 9.065], [0.0, -2.835, 9.065], [-1.228, -0.709, 9.065], [0.0, -7.087, 9.065], [-4.91, -7.087, 9.065], [-3.673, -6.339, 12.42], [-4.901, -4.213, 12.42], [-6.128, -2.087, 12.42], [-1.218, -6.339, 12.42], [-2.446, -4.213, 12.42], [-3.673, -2.087, 12.42], [-4.901, 0.04, 12.42], [1.237, -6.339, 12.42], [0.009, -4.213, 12.42], [-1.218, -2.087, 12.42], [-2.446, 0.04, 12.42], [0.009, 0.04, 12.42], [-2.446, -5.63, 12.42], [-3.673, -3.504, 12.42], [-4.901, -1.378, 12.42], [0.009, -5.63, 12.42], [-1.218, -3.504, 12.421], [-2.446, -1.378, 12.42], [-1.218, -7.756, 12.42], [-4.901, -5.63, 12.42], [-6.128, -3.504, 12.42], [0.009, -1.378, 12.421], [1.237, -7.756, 12.42], [-3.673, -7.756, 12.421], [-3.725, -6.392, 15.778], [-4.953, -4.266, 15.777], [-6.18, -2.14, 15.776], [-1.27, -6.392, 15.776], [-2.498, -4.266, 15.78], [-3.725, -2.14, 15.774], [-2.498, -8.518, 15.778], [1.185, -6.392, 15.774], [-0.043, -4.266, 15.777], [-1.271, -2.139, 15.777], [-0.043, -8.518, 15.776], [-4.953, -8.518, 15.78], [-3.726, -4.974, 15.777], [-4.953, -2.848, 15.777], [-6.181, -0.722, 15.779], [-1.27, -4.975, 15.777], [-2.498, -2.848, 15.777], [-3.726, -0.722, 15.774], [-2.498, -7.1, 15.781], [1.185, -4.974, 15.774], [-0.043, -2.848, 15.78], [-1.27, -0.722, 15.776], [-0.043, -7.1, 15.776], [-4.953, -7.1, 15.779], [-0.111, -2.694, 19.188], [-2.566, -4.393, 19.187], [-0.11, -7.796, 19.19], [-5.022, -6.098, 19.196], [-5.022, -0.989, 19.196], [-0.113, -0.143, 19.308], [-2.567, -1.844, 19.313], [-0.112, -5.243, 19.313], [-5.02, -3.543, 19.308], [-2.563, -6.944, 19.308], [-1.338, -0.992, 21.263], [-3.796, -2.693, 21.263], [-1.339, -6.095, 21.263], [1.118, -4.393, 21.262], [-3.794, -7.795, 21.26], [-6.251, -1.843, 21.238], [-1.339, -3.543, 21.238], [1.115, -6.946, 21.24], [-3.792, -5.244, 21.238], [-3.792, -0.141, 21.24], [-0.111, -2.693, 23.24], [-2.566, -4.394, 23.24], [-0.111, -7.796, 23.24], [-5.022, -6.094, 23.24], [-5.022, -0.992, 23.24], [-0.111, -0.141, 23.24], [-2.566, -1.842, 23.24], [-0.111, -5.244, 23.24], [-5.022, -3.543, 23.24], [-2.566, -6.945, 23.24], [-1.339, -0.992, 25.294], [-3.794, -2.693, 25.294], [-1.339, -6.095, 25.294], [1.116, -4.394, 25.294], [-3.794, -7.796, 25.294], [-6.249, -1.842, 25.295], [-1.339, -3.543, 25.295], [1.116, -6.945, 25.295], [-3.794, -5.244, 25.295], [-3.794, -0.141, 25.295]]}, "notes_on_the_results": {"warnings": ["The film lies on a thinner slab than the surface energy is for, and wasn't tried on a thicker one.", "PET-MAD has no long-range dispersion, and widens the gaps between this crystal's layers. The lowest is held 6% too wide."]}, "run_times": ["search of a film's placings with PET-MAD (136 atoms): 92 s on 16 vCPUs (Intel Xeon).", "r²SCAN+rVV10 relaxation of a slab, 5 runs (40 to 136 atoms): 34 to 242 s each on 16 vCPUs (AMD EPYC, Intel Xeon).", "r²SCAN+rVV10 relaxation of a joined cell (136 atoms): 556 s on 16 vCPUs (AMD EPYC).", "r²SCAN+rVV10 relaxation of a bare slab, 2 runs (96 atoms): 62 to 115 s each on 16 vCPUs (Intel Xeon).", "r²SCAN+rVV10 relaxation of a bare film in the DFT code, 2 runs (40 atoms): 31 to 65 s each on 16 vCPUs (AMD EPYC)."]}